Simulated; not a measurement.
{"series": "Capture at the (-1/-2) level of Ti_Si in 4H-SiC, alone and with a neighbouring defect", "what_changes": "the neighbour", "about": "These values are gathered from the members' own records, and the series may have further members that aren't given here. A pair of members is compared in the methods that have both. The methods disagree on it if two put it in opposite orders, each by more than any stated margin, and it's otherwise too close to tell if one is within that margin. Signs are counted likewise. A percentage is null where the mean size is within the margin. Agreement between methods doesn't show that they're right.", "quantities": [{"quantity": "the level above the valence band, in eV", "methods_and_checks": ["DFT, in supercells of 120 to 224 sites, with the screened hybrid HSE06, r²SCAN with 1/ε∞ of exact exchange (DD-r²SCAN), the middle-range hybrid HISS and plain r²SCAN. Each has its own band edges and its own curves, along the line between the two charges' minima. A small v is a vacancy. HSE06's levels passed their lab check, missing 55 measured ones, mostly in Si, Ge and GaN, by 0.13 eV on average (10% of the gap), while HISS's and r²SCAN's failed it. HSE06's differences within a host missed by 0.14 eV, nearly their own mean size, its only three in oxides were about 0.4 eV too shallow, and no gate oxide or silicon nitride was checked."], "members": [{"member": "Ti_Si–v_C", "note": "It lies on the hexagonal site of C and the quasi-cubic site of Si.", "HSE06": 2.41, "DD-r²SCAN": 2.6, "HISS": 2.71, "r²SCAN": 2.1}, {"member": "Ti_Si–v_Si", "note": "It lies on the hexagonal site of Si and the quasi-cubic site of Si. Its own record has further notes. The search for starts, in HSE06 or r²SCAN, met a state well under its own lowest Ti_Si–v_Si(-1), at this charge or another, in which the host had rearranged further or another defect had formed. That state wasn't taken as a start.", "HSE06": 2.14, "DD-r²SCAN": 2.32, "HISS": 2.52, "r²SCAN": 1.76}, {"member": "Be_Si–Ti_Si", "note": "It lies on the hexagonal site of Si and the quasi-cubic site of Si. Its own record has further notes.", "HSE06": 1.04, "DD-r²SCAN": 1.23, "HISS": 1.38, "r²SCAN": 0.75}, {"member": "Mg_Si–Ti_Si", "note": "It lies on the quasi-cubic site of Si and the quasi-cubic site of Si.", "HSE06": 1.1, "DD-r²SCAN": 1.27, "HISS": 1.37, "r²SCAN": 0.83}], "agreement": {"margin": 0.03, "all methods": {"on_each_member's_sign": {"agree": 4, "disagree": 0}, "on_each_pair's_order": {"agree": 5, "disagree": 0, "too_close_to_tell": 1}}, "DD-r²SCAN against HSE06": {"on_each_member's_sign": {"agree": 4, "disagree": 0}, "on_each_pair's_order": {"agree": 6, "disagree": 0}, "mean_difference": 0.182, "mean_absolute_difference_as_percent_of_the_mean_size": 10.9, "mean_absolute_difference_in_changes_between_members_as_percent_of_their_mean_size": 1.4}, "HISS against HSE06": {"on_each_member's_sign": {"agree": 4, "disagree": 0}, "on_each_pair's_order": {"agree": 5, "disagree": 0, "too_close_to_tell": 1}, "mean_difference": 0.322, "mean_absolute_difference_as_percent_of_the_mean_size": 19.3, "mean_absolute_difference_in_changes_between_members_as_percent_of_their_mean_size": 7.2}, "r²SCAN against HSE06": {"on_each_member's_sign": {"agree": 4, "disagree": 0}, "on_each_pair's_order": {"agree": 6, "disagree": 0}, "mean_difference": -0.313, "mean_absolute_difference_as_percent_of_the_mean_size": 18.7, "mean_absolute_difference_in_changes_between_members_as_percent_of_their_mean_size": 6.8}}}, {"quantity": "the mean of the two charges' relaxation energies, in eV", "methods_and_checks": ["DFT, in supercells of 120 to 224 sites, with the screened hybrid HSE06, r²SCAN with 1/ε∞ of exact exchange (DD-r²SCAN), the middle-range hybrid HISS and plain r²SCAN. Each has its own band edges and its own curves, along the line between the two charges' minima. A small v is a vacancy. These missed their lab check: 20 in HSE06, mostly in GaN, were too large by 0.17 eV on average (53% of their mean), as an offset and not a factor, though changes within a host were good to 28%."], "members": [{"member": "Ti_Si–v_C", "note": "It lies on the hexagonal site of C and the quasi-cubic site of Si.", "HSE06": 0.43, "DD-r²SCAN": 0.44, "HISS": 0.47, "r²SCAN": 0.41}, {"member": "Ti_Si–v_Si", "note": "It lies on the hexagonal site of Si and the quasi-cubic site of Si. Its own record has further notes.", "HSE06": 0.31, "DD-r²SCAN": 0.35, "HISS": 0.42, "r²SCAN": 0.27}, {"member": "Be_Si–Ti_Si", "note": "It lies on the hexagonal site of Si and the quasi-cubic site of Si. Its own record has further notes.", "HSE06": 0.55, "HISS": 0.77, "r²SCAN": 0.4}, {"member": "Mg_Si–Ti_Si", "note": "It lies on the quasi-cubic site of Si and the quasi-cubic site of Si.", "HSE06": 0.37, "DD-r²SCAN": 0.39, "HISS": 0.48, "r²SCAN": 0.28}]}, {"quantity": "the classical barrier to capturing an electron, in eV, where the level is in the gap and the curves give one under 2.5", "methods_and_checks": ["DFT, in supercells of 120 to 224 sites, with the screened hybrid HSE06, r²SCAN with 1/ε∞ of exact exchange (DD-r²SCAN), the middle-range hybrid HISS and plain r²SCAN. Each has its own band edges and its own curves, along the line between the two charges' minima. A small v is a vacancy. These missed their lab check: half of 16 in HSE06 were 0.12 to 2.3 eV where the measured activation energy is under 0.09, so a high one doesn't show that the real capture is slow."], "members": [{"member": "Ti_Si–v_C", "note": "It lies on the hexagonal site of C and the quasi-cubic site of Si.", "HSE06": 0.06, "r²SCAN": 0.01}, {"member": "Ti_Si–v_Si", "note": "It lies on the hexagonal site of Si and the quasi-cubic site of Si. Its own record has further notes. DD-r²SCAN's rests on an extended curve. In DD-r²SCAN the carrier moves to other atoms on the way to the conduction band, and the curves follow it."}, {"member": "Be_Si–Ti_Si", "note": "It lies on the hexagonal site of Si and the quasi-cubic site of Si. Its own record has further notes."}, {"member": "Mg_Si–Ti_Si", "note": "It lies on the quasi-cubic site of Si and the quasi-cubic site of Si."}]}, {"quantity": "the classical barrier to capturing a hole, in eV, where the level is in the gap and the curves give one under 2.5", "methods_and_checks": ["DFT, in supercells of 120 to 224 sites, with the screened hybrid HSE06, r²SCAN with 1/ε∞ of exact exchange (DD-r²SCAN), the middle-range hybrid HISS and plain r²SCAN. Each has its own band edges and its own curves, along the line between the two charges' minima. A small v is a vacancy. These missed their lab check: half of 16 in HSE06 were 0.12 to 2.3 eV where the measured activation energy is under 0.09, so a high one doesn't show that the real capture is slow."], "members": [{"member": "Ti_Si–v_C", "note": "It lies on the hexagonal site of C and the quasi-cubic site of Si. HSE06's and r²SCAN's rest on an extended curve."}, {"member": "Ti_Si–v_Si", "note": "It lies on the hexagonal site of Si and the quasi-cubic site of Si. Its own record has further notes. HSE06's is over 2.5."}, {"member": "Be_Si–Ti_Si", "note": "It lies on the hexagonal site of Si and the quasi-cubic site of Si. Its own record has further notes. HSE06's is not found, as the level stops moving. HISS's rests on an extended curve."}, {"member": "Mg_Si–Ti_Si", "note": "It lies on the quasi-cubic site of Si and the quasi-cubic site of Si. HSE06's, DD-r²SCAN's, HISS's and r²SCAN's rest on an extended curve."}]}]}